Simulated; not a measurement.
{"formula": "CuInSe2", "space_group": "I-42d", "property": "the elastic constants, and the bulk, shear and Young's moduli", "method": {"name": "small strains, starting from the crystal as relaxed in optB86b-vdW", "program": "VASP 6.6.1", "run_in": "optB86b-vdW", "as_run": ["VASP strained the relaxed crystal, in optB86b-vdW."], "in_general": "The cell is strained slightly along each independent direction, its atoms are relaxed, and the elastic constants are read from the stresses, in the ground state's own method and magnetic order. The moduli are Hill's means for a dense polycrystal at 0 K. They say how a perfect crystal gives at first, and nothing of when it yields or breaks. Our DFT code, VASP or ABINIT gives the forces and stresses, and our own scripts fit the constants to them. Outside our DFT code they also relax the atoms, and they correct VASP's stress for its cutoff."}, "notes": ["VASP strained the relaxed crystal, in optB86b-vdW."], "values": {"bulk_modulus_in_GPa": 58, "shear_modulus_in_GPa": 20, "Young's_modulus_in_GPa": 55}, "structure": {"cell": {"a": 5.824, "c": 11.726}, "sites": [["Cu", "4a", 0, 0, 0], ["In", "4b", 0, 0, 0.5], ["Se", "8d", 0.2176, 0.25, 0.125]], "relaxed_in": "optB86b-vdW", "starting_structure": "a measured one from the Crystallography Open Database"}, "notes_on_the_results": {"notes": ["Elastic constants in GPa (atoms relaxed under strains of about 2%, x along a and y in the plane of a and b): C₁₁ = 73.3, C₁₂ = 49.8, C₁₃ = 50.0, C₃₃ = 74.4, C₄₄ = 29.2, C₆₆ = 29.2.", "A polycrystal, by Hill's mean: bulk modulus 57.8 GPa, shear modulus 20.3 GPa, Young's modulus 54.6 GPa, Poisson's ratio 0.34."]}, "run_times": {"this_calculation": ["The learned potential PET-OMat, finite-difference Hessian to precondition DFT's relaxation, 4 runs (8 atoms): 10 to 11 s each on 4 vCPUs (Intel Xeon), summing to 41 s.", "VASP, optB86b-vdW relaxation in a fixed cell for the elastic constants, 4 runs (8 atoms, 12×12×12 k-mesh, 3 steps): 14 to 42 min each on 16 vCPUs, summing to 96 min.", "Together these used 26 vCPU-hours."]}}